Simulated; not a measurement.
{"step": "CHCHCH* → C2H2* + CH*", "face": "CoAl(110)", "about": "Part of a network of reactions for the thermal atomic layer deposition of CoAl on itself. The slab was cut from the crystal at rev-vdW-DF2's lattice (a = 2.839 Å), and is 6.2 Å thick, with its lowest 50% of atoms held and Al and Co outermost. It's the face that NiAl and RhAl have lowest in rev-vdW-DF2, and its surface energy is 5% above that of CoAl's own lowest, (210), at the middle of the film's range of chemical potentials. In rev-vdW-DF2's tests of this slab with Cl, CO and an adatom, a finer k-mesh than the energies' moved an energy of adsorption by up to 0.02 eV (0.8%), a wider cell (where the site was the same) by 0.006 eV (0.3%), and more held layers by 0.04 eV (1.9%), where the percentages are of those energies' mean size. The clean slab has no moment in rev-vdW-DF2, but r²SCAN+rVV10 has a magnetic state that is 41 meV an atom lower, which isn't used.", "method": "Plane-wave PAW DFT in our DFT code. rev-vdW-DF2 made the structures and vibrations, from starts that learned potentials proposed, and r²SCAN+rVV10, optB88-vdW and RPBE are single points on those structures. optB88-vdW is close kin to rev-vdW-DF2, so their agreement shows little, and RPBE has no dispersion, so it binds large fragments too weakly. A star marks what is adsorbed. Each fragment is alone in its cell on a clean face, where a film that grows is crowded and rough. Energies are electronic, with no zero-point energy unless they say so. The slab is Al32Co32, with its lowest 32 atoms held, in a cell of 0.91 nm² by 22.5 Å, with a dipole correction. Its k-mesh is 2×2 shifted for structures and 3×3 shifted for energies, which are extrapolated from a Gaussian smearing of 0.2 eV. Each energy had a search for lower electronic states. rev-vdW-DF2's also tested for a magnet, and the other methods have spin only where it found one. Wavenumbers are with the slab held still, so by the reduced mass the stretch of a bond to one of its atoms is too low, by up to about half where that atom is much the lighter. Reactants and products are each at their lowest found, and apart, from runs that aren't among those timed here. Atoms count as bonded within 1.22 times the sum of their covalent radii plus 0.1 Å, and hollows of different stacking aren't told apart.", "search": "The learned potential PET-MAD began 18 scans and 40 guesses with the bonds half made, and refined the lowest, which it also tried at 24 other places. Another learned potential climbed from 32 copies of the lowest tops. DFT tried 1 of the lowest paths, and a lower one may exist. Moves between sites and conformers are taken to be faster than the step. One calculator jumped between all these structures, which is the likely cause of any warning on its trajectory's energy.", "known_errors": ["Against 15 barriers of small molecules on Ru, Rh, Ir and NiAl, derived from measurements (three are those of functionals that match molecular beams, one of them RPBE), the mean absolute error was 0.41 eV (46% of the mean size) in rev-vdW-DF2, 0.50 (55%) in r²SCAN+rVV10, 0.35 (39%) in optB88-vdW and 0.16 (18%) in RPBE. On average rev-vdW-DF2 put the 7 from the gas 0.56 eV (77%) too low, the 5 splittings on the surface 0.29 eV (31%) too low and the 3 recombinations 0.28 eV (22%) too high. In rev-vdW-DF2, 29 differences between them of over 0.2 eV (0.87 on average) were 58% off, and 86% had the right sign. So rev-vdW-DF2 missed our pass mark (0.2 eV and 25%, with differences under 50% off and 85% right in sign). RPBE met it. Trends between faces are barely tested. No measured case had a halogen, a precursor or a large ligand, or was on Mo or a silicide.", "A random 162 steps were searched again on PET-MAD alone, about three times as hard and from another seed. In rev-vdW-DF2 its top was over 0.1 eV lower (about 14% of a typical barrier) in 24, and that much higher in 11. Only 10 of the lower ones were converged saddles that lead to the products, and those were at most 0.5 eV lower.", "As a test of the program alone, VASP made r²SCAN+rVV10 single points on the same structures for 1099 steps of smaller fragments without spin. Its barriers differed from our DFT code's by a mean 0.004 eV (0.6% of their mean size), and by at most 0.03."], "outcome": "The top is a saddle that was converged on DFT's forces, with a negative curvature along its mode. DFT relaxations from its two sides gave the structures before and after it. Those could stop at 0.05 eV/Å, so either may be a shelf and no true minimum.", "top_above_the_reactants_eV": {"rev-vdW-DF2": 0.38, "r²SCAN+rVV10": 0.29, "optB88-vdW": 0.45, "RPBE": 0.26, "range": "0.19 eV, 55% of their mean size (0.16 eV without RPBE)"}, "reaction_energy_eV": {"rev-vdW-DF2": -0.81, "r²SCAN+rVV10": -1.02, "optB88-vdW": -0.74, "RPBE": -0.9, "range": "0.28 eV, 32% of their mean size (0.28 eV without RPBE)", "signs": "agree"}, "rates": {"about": "By transition-state theory, at kT/h over the highest in free energy of the top and the two sides, with no tunnelling, diffusion or count of equivalent paths. Where two fragments meet, a constant is per site, and is to be multiplied by both coverages. The adsorbate's atoms vibrate harmonically on a rigid slab, with imaginary modes and those under 50 cm⁻¹ raised to that, which understates the entropy of what is loosely bound.", "°C": [200, 300, 400], "forward": {"rev-vdW-DF2_zero_point_change_to_the_top_eV": -0.03, "rev-vdW-DF2_prefactor_over_the_top_at_300_°C_per_s": "7.5e+12", "log10_rate_constant_per_s": {"rev-vdW-DF2": [9.1, 9.8, 10.3], "r²SCAN+rVV10": [10.0, 10.6, 11.0], "optB88-vdW": [8.3, 9.2, 9.8], "RPBE": [10.3, 10.8, 11.2], "range": [2.0, 1.6, 1.4], "range_without_RPBE": [1.7, 1.4, 1.2]}}, "backward": {"rev-vdW-DF2_zero_point_change_to_the_top_eV": 0.01, "rev-vdW-DF2_prefactor_over_the_top_at_300_°C_per_s": "4.9e+12", "log10_rate_constant_per_s": {"rev-vdW-DF2": [0.0, 2.2, 3.8], "r²SCAN+rVV10": [-1.3, 1.1, 2.9], "optB88-vdW": [-0.1, 2.2, 3.7], "RPBE": [0.2, 2.4, 3.9], "range": [1.5, 1.3, 1.0], "range_without_RPBE": [1.3, 1.1, 0.9]}}}, "in_rev-vdW-DF2": {"apart": {"CHCHCH*": "C to 1 Al and 2 Co (×2); C to 1 Co", "CH*": "C to 2 Al and 2 Co", "C2H2*": "C to 1 Al and 2 Co (×2)"}, "along_the_path": {"before": {"eV_against_the_top_on_the_structures_mesh": -0.32, "parting_C3–C5_Å": 1.48, "bonded": "C to 2 Al and 1 Co (×2); C to 1 Al and 2 Co"}, "top": {"eV_against_the_top_on_the_structures_mesh": 0.0, "parting_C3–C5_Å": 1.86, "bonded": "C to 2 Al and 1 Co (×2); C to 2 Al and 2 Co"}, "after": {"eV_against_the_top_on_the_structures_mesh": -0.33, "parting_C3–C5_Å": 2.47, "bonded": "C to 2 Al and 1 Co (×2); C to 1 Al and 2 Co"}}, "at_the_top": {"bonds_to_the_slab_Å": {"C1–Co(s)": [1.94], "C1–Al(s)": [2.16, 2.19], "C3–Co(s)": [1.99], "C3–Al(s)": [2.25, 2.38], "C5–Co(s)": [1.86, 1.89], "C5–Al(s)": [2.34, 2.45]}, "own_bonds_Å": {"C1–H2": 1.1, "C1–C3": 1.45, "C3–H4": 1.09, "C3–C5": 1.86, "C5–H6": 1.1}, "bader_charge_e": -1.85, "bader_charges_e": {"C1": -0.79, "H2": 0.06, "C3": -0.46, "H4": 0.05, "C5": -0.78, "H6": 0.07}, "work_function_eV": {"clean": 5.0, "with_it": 4.38}, "d_band_centre_of_the_bonded_atoms_when_clean_eV": -0.72, "largest_move_of_a_slab_atom_Å": 0.17, "wavenumbers_cm-1": "415i 237 288 374 405 431 559 578 687 755 890 930 1059 1095 1201 2978 2996 3021", "structure_Å": "C1 0.00 0.00 1.34; H2 -0.40 0.38 2.29; C3 1.22 -0.78 1.47; H4 1.71 -0.72 2.44; C5 1.29 -2.61 1.16; H6 1.37 -2.86 2.23; Al(s) 1.43 0.84 -0.08; Al(s) -0.41 -1.58 -0.07; Co(s) -1.04 0.76 -0.11; Co(s) 2.20 -1.53 -0.09; Al(s) 3.07 -3.86 0.02; Co(s) 0.60 -3.75 -0.14"}}, "run_times": ["a search for a fragment's poses with the learned potential PET-MAD (70 atoms): 321 s on 16 vCPUs (AMD EPYC).", "a search for a step's saddles with the learned potential PET-MAD (70 atoms): 351 s on 16 vCPUs (AMD EPYC).", "rev-vdW-DF2 search for a saddle and its ends in our DFT code, with the learned potential PET-MAD choosing the steps (70 atoms): 234 s on 16 vCPUs (AMD EPYC).", "rev-vdW-DF2 relaxation of a slab in our DFT code (64 atoms): 17 s on 16 vCPUs (AMD EPYC).", "rev-vdW-DF2 single point on a slab in our DFT code, with a search for lower electronic states, 3 runs (64 to 70 atoms): 11 to 636 s each on 16 vCPUs (AMD EPYC).", "r²SCAN+rVV10 single point on a slab in our DFT code, with a search for lower electronic states, 2 runs (64 to 70 atoms): 62 to 103 s each on 16 vCPUs (AMD EPYC).", "optB88-vdW single point on a slab in our DFT code, with a search for lower electronic states, 2 runs (64 to 70 atoms): 23 to 37 s each on 16 vCPUs (AMD EPYC).", "RPBE single point on a slab in our DFT code, with a search for lower electronic states, 2 runs (64 to 70 atoms): 15 to 32 s each on 16 vCPUs (AMD EPYC).", "searches for saddles and their ends with a learned potential, and not DFT (70 atoms): 19 s on one shared H100.", "rev-vdW-DF2 force constants of an adsorbate by finite differences in our DFT code (70 atoms): 529 s on 16 vCPUs (AMD EPYC)."]}